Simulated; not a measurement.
{"formula": "SnNbF6", "space_group": "C2/m", "property": "effective masses", "method": {"name": "r²SCAN without spin–orbit coupling or phonons, as the bare bands' conductivity masses, averaged over each edge's carriers at 300 K", "program": "The DFT code and BoltzTraP2 26.3.1"}, "notes": ["A carrier's mass is the harmonic mean over directions.", "The distance to the next band is the least at one k-point, among the states within 0.1 eV of the edge.", "A density-of-states mass is that of one band with both spins which would hold as many carriers.", "Spin–orbit coupling on its heavy atoms can change the masses markedly.", "The moments are held in their order, which a real crystal may have lost at 300 K. Another order, even of nearly the same energy, can halve or double a heavy mass.", "Coordinates of k are in the reciprocal axes of the conventional cell.", "The remaining notes are on the crystal's structure and ground state.", "r²SCAN can choose the wrong magnetic order, or give one to a crystal that really has none."], "caution": "Some of these results are doubtful; see the notes after them.", "values": {"electron_mass_mₑ": 6.8, "electron_masses_by_direction_mₑ": {"at 22° from the normal to the ab plane": 5.4, "along b": 6.1, "along [10−1]": 11}, "electron_density_of_states_mass_mₑ": 3.4, "effective_density_of_conduction_states_at_300_K_per_cm3": 1.6e+20, "conduction_bottom_at": "zone-boundary point k = (1, 0, −0.5)", "distance_to_the_next_conduction_band_of_its_spin_eV": 0.02, "distance_to_the_conduction_bottom_of_the_other_spin_eV": 0.41, "hole_mass_mₑ": 5.7, "hole_masses_by_direction_mₑ": {"at 6° from a": 4.5, "at 6° from the normal to the ab plane": 5.2, "along b": 8.9}, "hole_density_of_states_mass_mₑ": 3.2, "effective_density_of_valence_states_at_300_K_per_cm3": 1.4e+20, "valence_top_at": "zone-boundary point k = (1, 0, 0)", "distance_to_the_next_valence_band_of_its_spin_eV": "over 3", "distance_to_the_valence_top_of_the_other_spin_eV": 2.82}, "structure": {"cell": {"a": 9.697, "b": 6.296, "c": 5.795, "beta": 121.13}, "sites": [["Sn", "2a", 0, 0, 0], ["Nb", "2d", 0, 0.5, 0.5], ["F", "4i", 0.2825, 0, 0.1632], ["F", "8j", 0.0557, 0.2699, 0.3298]], "relaxed_in": "r²SCAN", "starting_structure": "a calculated one from the Alexandria database"}, "ground_state": {"method": "r²SCAN", "program": "dft", "energy_above_hull_meV_per_atom": 99, "magnetic_order": "ferromagnetic", "kind_of_order_is_decided_in_this_method": false}, "notes_on_the_results": {"notes": ["Holes, whose edge lies at the zone-boundary point k = (1, 0, 0): 4.47 mₑ at 6° from a, 5.22 at 6° from the normal to the ab plane and 8.87 along b, with a harmonic mean of 5.68. Their density-of-states mass, that of one band with both spins which would hold as many carriers as all their valleys do, is 3.16 mₑ. At the edge's own wavevector, the next band of its spin lies 3.85 eV lower. Among the states within 0.1 eV of the edge, that vertical distance falls to about 3.06 eV. The other spin's edge lies about 2.82 eV lower.", "The gap of these bands, 0.61 eV, is well under HSE06's, 2.06, so their edges may be other states than the real ones, or have other shapes.", "The remaining notes are on the crystal's structure and ground state.", "The crystal's relaxation began in space group Fm-3m with 8 atoms in the primitive cell, and didn't keep that symmetry.", "The magnetic order is undecided, since the lowest states are too close to rank with confidence.", "The gap depends on the order: in r²SCAN and on the same k-points, another state, with opposed spins and no net moment, has a gap that is 0.16 eV wider.", "Without a U, the gap in r²SCAN of a compound with moments on an open d shell can be several times too narrow."], "on_the_method": {"known_error": "We have no test on magnets or on bands as narrow as its electrons' and holes', whose masses depend strongly on the functional, and whose real carriers often hop as small polarons."}}, "run_times": {"this_property": ["r²SCAN single point with band energies, 4 runs (8 atoms, 252 k-points, spin-polarised): from 16 s (bands at 100 k-points) to 19 s (bands at 291 k-points) on 16 vCPUs (AMD EPYC), summing to 68 s.", "BoltzTraP2, band interpolation and Boltzmann transport (8 atoms, 4 bands, 351 irreducible k-points): 6 s on 4 vCPUs (AMD EPYC).", "Together these used 19 vCPU-minutes."]}}